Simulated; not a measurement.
{"formula": "(NH4)2VF5", "space_group": "Pnma", "property": "orbital make-up of the electronic states", "method": {"name": "r²SCAN+U+rVV10 (U = 1 eV on V), with Löwdin's projections of the states", "program": "our DFT code", "known_error": "In our tests on eleven compounds of Cr to Ni, VASP's U, which acts on other orbitals than our DFT code's, gave the d states 1 to 9 points more of the valence edge, in one made the lowest empty state another band's, and moved the d states' centre up by up to 0.4 eV and the anion's p down by up to 0.6 in the five where those were compared, while another choice of orbitals often changes a share by 10 to 60% of itself."}, "notes": ["Our DFT code projects the states on free atoms' orbitals, made orthogonal by Löwdin's method, and our own script averages over energy, so counts and shares are approximate.", "A shell's centre is the mean energy of the middle 80% of its filled states, over all its element's atoms, and its marks are the means around their 10% and 90% points. Its count includes its share of the bonds, so a formally empty shell has one too.", "What a shell has below the lowest energy that is counted, as in the 2s bands of N, O and F, is left out, so its count can be short.", "Energies are from the valence-band top, and states are counted down to −12 eV. A shell may have gaps between its marks, so its centre is a mean and needn't be a level. Weight in a distant band can pull a mark far out, and the centre too.", "The U lowers the filled states of the shell that it acts on and raises the empty ones, so these figures depend on its size.", "The shares of the highest filled and the lowest empty state are means over any states that are degenerate with them. Those within 0.3 eV can differ, since a flatter band nearby can outweigh that state.", "The rest of the states lies in shells that aren't named, such as most elements' outer s, or in no orbital, as between the atoms. Most metals' empty p shells aren't projected on, so their neighbours' counts and shares take in part of that weight.", "The remaining notes are on the crystal's structure and ground state.", "In our tests on oxides, the gap in r²SCAN with a U missed measured ones by 0.5 eV on average, and was about as often too wide as too narrow.", "r²SCAN+U+rVV10 can choose the wrong magnetic order, or give one to a crystal that really has none."], "caution": "The crystal's structure or ground state is in some doubt; see the notes after the results.", "values": {"filled_shells": {"N 2p": {"electrons_per_atom": 4.2, "centre_eV": -8.68, "lower_mark_eV": -9.2, "upper_mark_eV": -6.5}, "H 1s": {"electrons_per_atom": 0.4, "centre_eV": -8.73, "lower_mark_eV": -9.2, "upper_mark_eV": -8.2}, "V 3d": {"electrons_per_atom": 2.9, "centre_eV": -2.26, "lower_mark_eV": -5.8, "upper_mark_eV": 0.0}, "F 2p": {"electrons_per_atom": 5.7, "centre_eV": -4.56, "lower_mark_eV": -5.9, "upper_mark_eV": -3.6}}, "shares_within_0.3_eV_of_the_valence_band_top_percent": {"V 3d": 82, "F 2p": 17, "the rest": 1}, "shares_within_0.3_eV_of_the_conduction_band_bottom_percent": {"V 3d": 86, "F 2p": 12, "the rest": 1}, "shares_of_the_highest_filled_state_percent": {"V 3d": 81, "F 2p": 17, "the rest": 1}, "shares_of_the_lowest_empty_state_percent": {"V 3d": 86, "F 2p": 12, "the rest": 2}}, "structure": {"cell": {"a": 6.166, "b": 7.502, "c": 11.095}, "sites": [["N", "4c", -0.0037, 0.25, 0.3654], ["N", "4c", 0.438, 0.25, 0.7984], ["H", "4c", 0.0661, 0.25, 0.642], ["H", "4c", 0.1594, 0.25, 0.3805], ["H", "4c", 0.2984, 0.25, 0.8491], ["H", "4c", 0.4686, 0.25, 0.2257], ["H", "8d", 0.0721, 0.6369, 0.5979], ["H", "8d", 0.0517, 0.637, 0.2461], ["V", "4a", 0, 0, 0], ["F", "4c", 0.1045, 0.25, 0.9723], ["F", "8d", 0.0936, 0.5467, 0.8388], ["F", "8d", 0.2184, 0.0567, 0.5599]], "relaxed_in": "r²SCAN+U+rVV10 (U = 1 eV on V)", "starting_structure": "a measured one from the Crystallography Open Database"}, "ground_state": {"method": "r²SCAN+U+rVV10", "program": "our DFT code", "energy_above_hull_meV_per_atom": 0, "magnetic_order": "antiferromagnetic", "kind_of_order_is_decided_in_this_method": false}, "notes_on_the_results": {"notes": ["The remaining notes are on the crystal's structure and ground state.", "The magnetic order is undecided, since the lowest states are too close to rank with confidence.", "The gap depends on the order: in r²SCAN+U+rVV10 and on the same k-points, another state, with a net moment of 1.0 μB per formula unit, has a gap that is 0.22 eV narrower.", "The electrons with a U may settle in several states, and this is the lowest that a search found in this cell."]}, "run_times": {"this_property": ["Our DFT code, r²SCAN+U+rVV10 single point with density of states (64 atoms, 48 k-points, 360-point k-mesh for the density of states, spin-polarised): 5.0 min on 16 vCPUs (AMD EPYC)."]}}